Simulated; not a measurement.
{"formula": "PbBi2Nb2O9", "space_group": "I4/mmm", "property": "infrared spectrum", "method": {"name": "r²SCAN, from the harmonic vibrations at Γ and the Born charges", "program": "dft", "known_error": "In our tests of r²SCAN on 200 measured infrared and Raman lines of 41 crystals, half of the frequencies were within 1.6% and nine in ten within 7%, soft ones worst, but no intensity was compared with a measurement."}, "notes": ["By symmetry, the optical modes are 4A1g + 2B1g + 6Eg, seen in Raman spectra alone; 6A2u + 7Eu, seen in infrared spectra alone; and B2u, seen in neither.", "Only a few kinds of bond are examined in naming a mode's motion, so it may also stretch others.", "The lines are at their harmonic, transverse frequencies, and a negative one is imaginary. Stability away from Γ wasn't calculated. Intensities are areas, averaged over directions and for a mole of the formula as it's written. A relative one has the largest as 100, and is null where symmetry forbids the line. Brackets give the direction of the field that is absorbed. Only the main shares of the kinetic energy are given.", "The values leave out spin–orbit coupling.", "The remaining notes are on the crystal's structure and ground state.", "A real form can lie above another if it is made at high pressure or temperature. DFT can also misrank two forms, as r²SCAN puts rutile above anatase, and hcp Co above bcc.", "The gap in r²SCAN is typically 20 to 30% too narrow, by our tests."], "caution": "Some of these results are doubtful; see the notes after them.", "values": {"infrared_active_lines": 13, "strongest_line_cm-1": null, "as_calculated_for_the_unstable_structure": {"strongest_line_cm-1": null, "its_intensity_km_per_mol": null, "total_intensity_km_per_mol": 27303, "highest_polar_longitudinal_frequency_cm-1": 786, "lines": [{"frequency_cm-1": -122, "symmetry": "Eu (⊥ c)", "relative_intensity": 100, "raman_active": false, "kinetic_energy": "O 84%"}, {"frequency_cm-1": -43, "symmetry": "Eu (⊥ c)", "relative_intensity": 0, "raman_active": false, "kinetic_energy": "Bi 47%, Pb 39%"}, {"frequency_cm-1": -12, "symmetry": "Eg", "relative_intensity": null, "raman_active": true, "kinetic_energy": "Bi 82%, O 16%"}, {"frequency_cm-1": 49, "symmetry": "A2u (∥ c)", "relative_intensity": 4, "raman_active": false, "kinetic_energy": "Bi 50%, O 22%, Pb 21%"}, {"frequency_cm-1": 73, "symmetry": "Eg", "relative_intensity": null, "raman_active": true, "kinetic_energy": "Nb 93%"}, {"frequency_cm-1": 88, "symmetry": "Eu (⊥ c)", "relative_intensity": 18, "raman_active": false, "kinetic_energy": "Nb 67%, Pb 26%"}, {"frequency_cm-1": 112, "symmetry": "Eg", "relative_intensity": null, "raman_active": true, "kinetic_energy": "O 88%"}, {"frequency_cm-1": 115, "symmetry": "A2u (∥ c)", "relative_intensity": 2, "raman_active": false, "kinetic_energy": "Pb 56%, Nb 26%, O 18%"}, {"frequency_cm-1": 139, "symmetry": "Eu (⊥ c)", "relative_intensity": 3, "raman_active": false, "kinetic_energy": "O 96%"}, {"frequency_cm-1": 139, "symmetry": "A1g", "relative_intensity": null, "raman_active": true, "kinetic_energy": "Nb 44%, Bi 37%, O 20%"}, {"frequency_cm-1": 168, "symmetry": "A1g", "relative_intensity": null, "raman_active": true, "kinetic_energy": "Bi 63%, Nb 25%"}, {"frequency_cm-1": 195, "symmetry": "Eg", "relative_intensity": null, "raman_active": true, "kinetic_energy": "O 93%"}, {"frequency_cm-1": 231, "symmetry": "B2u", "relative_intensity": null, "raman_active": false, "kinetic_energy": "O 100%"}, {"frequency_cm-1": 248, "symmetry": "Eu (⊥ c)", "relative_intensity": 0, "raman_active": false, "kinetic_energy": "O 98%"}, {"frequency_cm-1": 250, "symmetry": "B1g", "relative_intensity": null, "raman_active": true, "kinetic_energy": "O 100%"}, {"frequency_cm-1": 269, "symmetry": "A2u (∥ c)", "relative_intensity": 40, "raman_active": false, "kinetic_energy": "O 59%, Nb 40%", "motion": "stretches Nb–O"}, {"frequency_cm-1": 323, "symmetry": "Eu (⊥ c)", "relative_intensity": 8, "raman_active": false, "kinetic_energy": "O 98%"}, {"frequency_cm-1": 417, "symmetry": "A1g", "relative_intensity": null, "raman_active": true, "kinetic_energy": "O 82%, Nb 18%"}, {"frequency_cm-1": 421, "symmetry": "B1g", "relative_intensity": null, "raman_active": true, "kinetic_energy": "O 100%"}, {"frequency_cm-1": 443, "symmetry": "A2u (∥ c)", "relative_intensity": 8, "raman_active": false, "kinetic_energy": "O 98%"}, {"frequency_cm-1": 456, "symmetry": "Eg", "relative_intensity": null, "raman_active": true, "kinetic_energy": "O 100%"}, {"frequency_cm-1": 556, "symmetry": "A2u (∥ c)", "relative_intensity": 1, "raman_active": false, "kinetic_energy": "O 94%", "motion": "stretches Nb–O"}, {"frequency_cm-1": 557, "symmetry": "Eg", "relative_intensity": null, "raman_active": true, "kinetic_energy": "O 99%", "motion": "stretches Nb–O"}, {"frequency_cm-1": 566, "symmetry": "Eu (⊥ c)", "relative_intensity": 56, "raman_active": false, "kinetic_energy": "O 99%", "motion": "stretches Nb–O"}, {"frequency_cm-1": 725, "symmetry": "A2u (∥ c)", "relative_intensity": 9, "raman_active": false, "kinetic_energy": "O 94%", "motion": "stretches Nb–O"}, {"frequency_cm-1": 787, "symmetry": "A1g", "relative_intensity": null, "raman_active": true, "kinetic_energy": "O 86%", "motion": "stretches Nb–O"}]}}, "structure": {"cell": {"a": 3.917, "c": 24.678}, "sites": [["Pb", "2a", 0, 0, 0], ["Bi", "4e", 0, 0, 0.2007], ["Nb", "4e", 0, 0, 0.4119], ["O", "2b", 0, 0, 0.5], ["O", "4d", 0, 0.5, 0.25], ["O", "4e", 0, 0, 0.3363], ["O", "8g", 0, 0.5, 0.0803]], "relaxed_in": "r²SCAN", "starting_structure": "a calculated one from the Materials Project"}, "ground_state": {"method": "r²SCAN", "program": "dft", "energy_above_hull_meV_per_atom": 29, "magnetic_order": "none"}, "notes_on_the_results": {"notes": ["The mode at 122i cm⁻¹ would give the strongest line if its frequency were real. No line or strength counts as a value, since the structure is unstable.", "The Born charges, as means over directions and each element's atoms, are 3.73 for Pb, 4.81 for Bi, 8.14 for Nb and −3.29 for O. A line's dipole needn't follow from the mean Born charges, since their principal values run from −6.69 to −1.85 for O.", "An imaginary frequency means that in r²SCAN the crystal would distort along that vibration. Moving the atoms along the vibration at 122i cm⁻¹ would lower the space group to Imm2 or Fmm2, or further, depending on how its components are combined.", "The remaining notes are on the crystal's structure and ground state.", "Another structure of this formula, one from the Materials Project in space group Cmc2_1, lies 29 meV per atom below the crystal."]}, "run_times": {"this_property": ["r²SCAN DFPT Γ-point phonons, permittivity and Born charges with their ground state (14 atoms, 100 k-points, further k-points of its own for the field's response): 47 s on 16 vCPUs (Intel Xeon)."]}}